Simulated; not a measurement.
{"formula": "Fe2GeO4", "space_group": "I4_1/a", "property": "the gap and the moments in a hybrid functional", "method": {"name": "a hybrid functional, starting from the crystal as relaxed in r²SCAN+U (U = 2.5 eV on Fe)", "program": "dft", "settings": {"hybrid": "r2SCAN0"}, "run_in": "r²SCAN0", "as_run": ["The DFT code calculated the crystal as relaxed in r²SCAN+U, with no atom moved and in its magnetic order, in r²SCAN0, which has 25% exact exchange at every range, with the rest of exchange and correlation from r²SCAN."], "in_general": "Bands and any moments are made self-consistent in the hybrid from the ground state's magnetic order, with atoms held and without spin–orbit coupling. The less a crystal screens, the more exact exchange it needs. In our tests against 125 nonmagnetic solids' measured gaps, HSE06 was mostly nearer where PBE0 gave under 5 eV, which averaged 0.5 too wide. PBE0 was nearer above. Beyond 6.5 eV both fell short. The DFT code gives the levels and the moments, and our own scripts find the band edges among them."}, "notes": ["The DFT code calculated the crystal as relaxed in r²SCAN+U, with no atom moved and in its magnetic order, in r²SCAN0, which has 25% exact exchange at every range, with the rest of exchange and correlation from r²SCAN."], "values": {"band_gap_by_r²SCAN0_in_eV": 3.21}, "structure": {"origin_choice": 2, "cell": {"a": 5.953, "c": 8.469}, "sites": [["Fe", "8c", 0, 0, 0], ["Ge", "4b", 0, 0.25, 0.625], ["O", "16f", 0.0054, 0.0062, 0.7463]], "relaxed_in": "r²SCAN+U (U = 2.5 eV on Fe)", "starting_structure": "a measured one from the Crystallography Open Database"}, "notes_on_the_results": {"notes": ["Band gap (r²SCAN0): 3.21 eV, indirect. The least direct gap is 3.23 eV. That is in the zone of the magnetic cell, which is twice as large as the crystal's primitive cell and folds its bands. r²SCAN+U's own gap is 1.65 eV, and direct.", "Moments in r²SCAN0: Fe 3.52 (3.47 before) μB, with a net moment of 0.00 μB per formula unit."]}, "run_times": {"this_calculation": ["r²SCAN0 single point with band energies (28 atoms, 30 k-points, bands at 5 k-points, spin-polarised): 2.1 min on 16 vCPUs (AMD EPYC)."]}}